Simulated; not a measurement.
{"formula": "Ru3Rh2Pt", "space_group": "C2/m", "property": "orbital make-up of the electronic states", "method": {"name": "r²SCAN, with Löwdin's projections of the states", "program": "our DFT code", "known_error": "In our tests on 61 crystals, our DFT code and VASP agreed within 0.05 eV on a centre and 1 point on a share nine times in ten, but another choice of orbitals often changes a share by 10 to 60% of itself, and typically moves a centre by 0.1 eV, or by 0.3 for an early metal's d and 0.7 for a metal's p."}, "notes": ["Our DFT code projects the states on free atoms' orbitals, made orthogonal by Löwdin's method, and our own script averages over energy, so counts and shares are approximate.", "A shell's centre is the mean energy of the middle 80% of its filled states, over all its element's atoms, and its marks are the means around their 10% and 90% points. Its count includes its share of the bonds, so a formally empty shell has one too.", "Energies are from the Fermi level, and states are counted down to −12 eV. A shell may have gaps between its marks, so its centre is a mean and needn't be a level. Weight in a distant band can pull a mark far out, and the centre too.", "Densities of states are of both spins, and are converged to about 5%, except beside narrow peaks and in dips. Those at the Fermi level are averaged over about 0.1 eV, so beside a steep edge they take in its tail.", "The rest of the states lies in shells that aren't named, such as most elements' outer s, or in no orbital, as between the atoms. Most metals' empty p shells aren't projected on, so their neighbours' counts and shares take in part of that weight.", "These states are calculated without spin–orbit coupling, which would split Pt 5d."], "structure": {"cell": {"a": 11.417, "b": 3.803, "c": 8.553, "beta": 116.4}, "sites": [["Ru", "4i", 0.0419, 0, 0.3799], ["Ru", "4i", 0.2891, 0, 0.6185], ["Ru", "4i", 0.3778, 0, 0.38], ["Rh", "4i", 0.2052, 0, 0.8689], ["Rh", "4i", 0.459, 0, 0.1322], ["Pt", "4i", 0.1272, 0, 0.1289]], "relaxed_in": "r²SCAN", "starting_structure": "a calculated one from the Alexandria database"}, "values": {"filled_shells": {"Ru 4d": {"electrons_per_atom": 7.1, "centre_eV": -3.2, "lower_mark_eV": -5.7, "upper_mark_eV": -0.7}, "Rh 4d": {"electrons_per_atom": 8.2, "centre_eV": -3.0, "lower_mark_eV": -5.7, "upper_mark_eV": -0.7}, "Pt 5d": {"electrons_per_atom": 8.8, "centre_eV": -3.98, "lower_mark_eV": -6.0, "upper_mark_eV": -1.1}}, "states_at_the_fermi_level_per_eV_per_atom": 1.06, "mean_states_per_eV_per_atom_in_ranges_from_the_fermi_level": {"−1.5 to 0 eV": 1.15, "−0.3 to 0 eV": 1.06, "0 to 0.3 eV": 1.02, "0 to 1.5 eV": 1.13}, "shares_at_the_fermi_level_percent": {"Ru 4d": 47, "Rh 4d": 35, "Pt 5d": 11, "the rest": 7}, "states_at_the_fermi_level_per_eV_per_atom_of_its_element": {"Ru 4d": 1.01, "Rh 4d": 1.12, "Pt 5d": 0.68}}, "ground_state": {"method": "r²SCAN", "program": "our DFT code", "energy_above_hull_meV_per_atom": 26, "magnetic_order": "none"}, "notes_on_the_results": {"notes": ["Within 1.5 eV of the Fermi level the density of states, per eV and atom and averaged over about 0.1 eV, is highest (1.61) at +1.00 eV. Within 1.5 eV of the Fermi level it is lowest (0.91) at +0.45 eV."]}, "run_times": {"this_property": ["Our DFT code, r²SCAN single point with density of states (12 atoms, 10×10×10 k-mesh, 19×19×19 k-mesh for the density of states): 4.1 min on 16 vCPUs (AMD EPYC)."]}}